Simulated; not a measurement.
{"formula": "Sr2CaNbO6", "space_group": "P2_1/c", "property": "Bader charges", "method": {"name": "r²SCAN, with Bader's analysis of the density", "program": "our DFT code", "known_error": "In our tests on over 100 crystals, our DFT code's and VASP's mean charges of an element differed by 0.01 e in the median, and by about 0.3 e at most, in perchlorates, where our DFT code's match a calculation with all the electrons."}, "notes": ["Sites are numbered by element in the order of the structure's list, and are given only where an element's atoms differ by 0.05 e or more.", "A Bader charge is not an oxidation state: in a salt it's usually smaller, and in an alloy it also counts how the atoms share the space.", "Our own script averages the atoms' charges, and gives any maximum of the density on a bond between two like atoms of a non-metal or metalloid to those atoms.", "Electrons between the atoms, as in an electride, count as an atom's unless the density has a maximum there.", "The remaining notes are on the crystal's structure and ground state.", "r²SCAN can give a metal moments that are too large, or that the real one lacks, and can choose the wrong order."], "caution": "The crystal's structure or ground state is in some doubt; see the notes after the results.", "structure": {"cell": {"a": 5.803, "b": 5.983, "c": 10.068, "beta": 124.86}, "sites": [["Sr", "4e", 0.2311, 0.0488, 0.7458], ["Ca", "2a", 0, 0, 0], ["Nb", "2d", 0.5, 0, 0.5], ["O", "4e", 0.1828, 0.1898, 0.4565], ["O", "4e", 0.259, 0.7303, 0.4458], ["O", "4e", 0.3628, 0.0339, 0.2695]], "relaxed_in": "r²SCAN", "starting_structure": "a calculated one from the Alexandria database"}, "values": {"mean_charges_e": {"Sr": 1.63, "Ca": 1.57, "Nb": 2.86, "O": -1.28}, "charges_of_unlike_sites_e": {"O1": -1.33, "O2": -1.25, "O3": -1.26}, "mean_basin_volumes_Å3": {"Sr": 16.7, "Ca": 11.2, "Nb": 8.8, "O": 15.0}}, "ground_state": {"method": "r²SCAN", "program": "our DFT code", "energy_above_hull_meV_per_atom": 95, "magnetic_order": "ferromagnetic", "kind_of_order_is_decided_in_this_method": false}, "notes_on_the_results": {"notes": ["The remaining notes are on the crystal's structure and ground state.", "The magnetic order is undecided, since the lowest states are too close to rank with confidence.", "The crystal's carriers and moments are those of holes in its anions' p bands. A functional without exact exchange spreads such holes too far, and so can a hybrid on the same symmetric structure. A real crystal would probably trap them, on single anions or in bonds between two, and not be a magnetic metal."]}, "run_times": {"this_property": ["Our DFT code, r²SCAN single point with Bader charges (20 atoms, 336 k-points, spin-polarised): 65 s on 16 vCPUs (AMD EPYC)."]}}